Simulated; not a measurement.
{"formula": "Zr2Ru", "space_group": "P4/mmm", "property": "optical response and colour of a metal", "method": {"name": "r²SCAN", "program": "dft", "known_error": "In our tests on 21 metals, its reflectance near 633 nm missed the measured one by 4 percentage points in the median, but by 19 to 28 in copper, TiN and AuAl₂, and in an earlier test by 38 in VN."}, "notes": ["The spectrum is that of independent particles, without local fields or spin–orbit coupling. The free electrons' damping isn't calculated, but taken as 0.1 eV. The transitions between bands are smeared by 0.1 eV, and their lifetimes, which would smooth peaks and dips, are left out.", "A reflectance is a flat surface's at normal incidence, and the colour is that of its mirror reflection in daylight. They and ε are means over polarisations. The film is free-standing and has that mean ε, and the sunlight is AM1.5G. The sphere is far smaller than the wavelength, and a value for a range is a mean over photon energy. The dip is the lowest clear local minimum from 390 to 750 nm, and its place is only rough.", "The lowest plasmon is taken as the first energy at which ε₁ rises through zero with an ε₂ under 2, or under 5 if that zero is sharp. The strongest peak of energy loss can lie far higher. Over 8 eV ε₁ often grazes zero, so the plasmon can be many eV wide, and another zero could have counted. Its energy hasn't been tested against measurement."], "structure": {"cell": {"a": 3.272, "c": 10.726}, "sites": [["Zr", "1a", 0, 0, 0], ["Zr", "1d", 0.5, 0.5, 0.5], ["Zr", "2g", 0, 0, 0.3024], ["Ru", "2h", 0.5, 0.5, 0.1512]], "relaxed_in": "r²SCAN", "starting_structure": "a calculated one, made by putting other elements into a structure from the Materials Project or the Crystallography Open Database and relaxing it with the learned potential PET-OMat"}, "values": {"unscreened_plasma_energy_of_free_electrons_eV": 4.17, "least_unscreened_plasma_energy_over_polarisations_eV": 3.43, "polarisation_of_plasmon_and_onset": "across c", "lowest_plasmon_eV": 12.71, "interband_onset_eV": null, "reflectance_percent": {"450 nm": 52, "550 nm": 55, "633 nm": 58, "650 nm": 59}, "permittivity_at_633_nm": {"ε1": -1.2, "ε2": 24}, "dip_in_reflectance": {"wavelength_nm": 430, "reflectance_percent": 50}, "interband_ε2": {"0.5 eV": 64, "0.75 eV": 54, "1 eV": 33, "1.25 eV": 37, "1.5 eV": 35, "2 eV": 23, "3 eV": 18, "5 eV": 11}, "plasmonic_quality_−ε1/ε2_at_633_nm": 0.05, "colour_CIELAB": {"L*": 79, "a*": 0, "b*": 2, "C*": 2}, "sunlight_absorbed_by_an_opaque_piece_percent": 40, "daylight_through_a_10_nm_film_percent": 19, "width_of_hyperbolic_range_eV": 0.0, "absorption_of_a_small_sphere_in_water_um2_per_um3": {"400 to 700 nm": 12, "700 to 1350 nm": 4.0}, "mean_interband_ε2_from_800_to_2500_nm": 43}, "ground_state": {"method": "r²SCAN", "program": "dft", "energy_above_hull_meV_per_atom": 22, "magnetic_order": "none"}, "notes_on_the_results": {"notes": ["The free electrons' plasma energy is 4.17 eV (4.5 across c and 3.4 along c). The plasmon is given for light polarised across c, where the crystal conducts best. That polarisation's ε₁ first rises through zero at 1.05 eV, but with an ε₂ of 34 that is too damped to count as a plasmon. The lowest zero that is sharp, or has little loss, is the plasmon at 12.71 eV.", "For light polarised across c, the ε₂ of the transitions between bands is already over 1 at 0.3 eV, the lowest energy that is looked at, so no onset is given. A clear window, in which it stays under 1 just above the plasmon, is looked for only where the plasmon lies under 5 eV.", "At 633 nm, depending on the polarisation, it reflects 57% across c and 59% along c, a contrast of 3 points by the unrounded values.", "The absorption of a small sphere of it in water has no strong, clear peak between 0.5 and 5 eV, but rises to 47 μm² per μm³ by 5 eV. The sphere's plasmon needs ε₁ near −3.5 and a small ε₂.", "From 3.64 eV to 4.04 eV, ε₁ is negative for one polarisation and positive for another, and that is the widest of several such stretches. But to count as hyperbolic it has to be larger in size than ε₂ in both, and no such range is 0.05 eV wide. Within that stretch it comes nearest at 3.92 eV, where ε is −1.6 + 18i across c and 1.6 + 18i along c."]}, "run_times": {"this_property": ["r²SCAN single point with independent-particle optics (6 atoms, 512 k-points, 64 empty bands, k·p interpolation between the k-points): 14 min on 4 vCPUs (AMD EPYC)."]}}